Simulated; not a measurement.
{"formula": "Ga2S3", "space_group": "R-3m", "property": "band gap under pressure", "method": {"name": "r²SCAN+rVV10, from cells of slightly less and more volume with the shape and atoms relaxed, at 0 K", "program": "dft", "known_error": "In our tests of r²SCAN on nine mostly stiff crystals without moments, the gap's dE/d ln V was on average 1.0 eV from the measured one and its dE/dP 7 meV per GPa, though a soft crystal's error per GPa can be many times that."}, "notes": ["Its molecules, chains or layers are only weakly bound to one another, so the modulus, and any slope per GPa, is rough."], "caution": "The crystal's structure or ground state is in some doubt; see the notes after the results.", "values": {"gap_slope_with_pressure_meV_per_GPa": null, "gap_slope_with_log_volume_eV": null, "least_direct_gap_slope_with_log_volume_eV": 1.5, "hydrostatic_bulk_modulus_GPa": 35.6}, "measured": ["Measured on Ga2S3 (Cc): bulk modulus 49 GPa (powder, high-pressure X-ray diffraction data of Lai et al.)."], "structure": {"cell": {"a": 3.527, "c": 26.258}, "sites": [["Ga", "6c", 0, 0, 0.3979], ["S", "3a", 0, 0, 0], ["S", "6c", 0, 0, 0.2256]], "relaxed_in": "r²SCAN+rVV10", "starting_structure": "a calculated one from the Materials Cloud three-dimensional crystals database, as copied in the data set Massive Atomic Diversity"}, "ground_state": {"method": "r²SCAN+rVV10", "program": "dft", "energy_above_hull_meV_per_atom": 144, "band_gap_eV": 0.51, "magnetic_order": "none"}, "notes_on_the_results": {"notes": ["With 2% less and more volume (steps of 0.02 in ln V), and the shape and atoms relaxed, the pressure changes by +0.81 and −0.61 GPa, which is a bulk modulus of 35.6 GPa. Each 1% of volume changes a by 0.12% and c by 0.77%.", "The r²SCAN+rVV10 gap changes by −112 meV when squeezed and by +87 meV when stretched. Those make no single slope, as the top of the valence bands moves to another k-point when squeezed. The squeezed side alone gives a dE/d ln V of 5.60 eV and the stretched side 4.33, and neither counts as a result.", "The least direct gap changes by −30 meV when squeezed and by +30 meV when stretched, so its dE/d ln V is 1.50 eV and its dE/dP is −42.2 meV per GPa.", "The remaining notes are on the crystal's structure and ground state.", "The crystal lies 144 meV per atom above another structure of this formula, a measured one (COD 8101056) in space group Cc.", "At its size, the gap in r²SCAN+rVV10 is typically 20 to 40% too narrow, by our tests, and can be under half the real one."]}, "run_times": {"this_property": ["r²SCAN+rVV10 relaxation in a fixed cell, 3 runs (5 atoms, 512 k-points): from 7 s (1 step) to 11 s (3 steps) on 4 vCPUs (AMD EPYC), summing to 28 s.", "r²SCAN+rVV10 relaxation in a fixed cell, 4 runs (5 atoms, 512 k-points): from 3 s (1 step) to 6 s (4 steps) on 16 vCPUs (AMD EPYC), summing to 19 s.", "r²SCAN+rVV10 single point with band energies, 3 runs (5 atoms, 338 k-points, bands at 36 k-points): 7 s each on 4 vCPUs (AMD EPYC), summing to 21 s.", "Together these used 8.3 vCPU-minutes."]}}